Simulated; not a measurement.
{"formula": "CaMn(CO3)2", "space_group": "R-3", "property": "band gap and magnetic moments under pressure", "method": {"name": "r²SCAN+U (U = 1.7 eV on Mn), from cells of slightly less and more volume with the shape and atoms relaxed, at 0 K", "program": "dft", "known_error": "In our tests of r²SCAN on nine mostly stiff crystals without moments, the gap's dE/d ln V was on average 1.0 eV from the measured one and its dE/dP 7 meV per GPa, though a soft crystal's error per GPa can be many times that, and those tests say nothing of a magnet's slopes."}, "notes": ["The remaining notes are on the crystal's structure and ground state.", "In our tests on oxides of divalent Mn or Ni, the gap in r²SCAN with a U was mostly too narrow, by up to 1.8 eV.", "r²SCAN+U can choose the wrong magnetic order, or give one to a crystal that really has none."], "caution": "Some of these results are doubtful; see the notes after them.", "values": {"gap_slope_with_pressure_meV_per_GPa": -34.3, "gap_slope_with_log_volume_eV": 3.14, "least_direct_gap_slope_with_log_volume_eV": null, "log_moment_slope_with_log_volume": 0.04, "hydrostatic_bulk_modulus_GPa": 91.4}, "structure": {"cell": {"a": 4.89, "c": 16.292}, "sites": [["Ca", "3a", 0, 0, 0], ["Mn", "3b", 0, 0, 0.5], ["C", "6c", 0, 0, 0.2454], ["O", "18f", 0.0194, 0.2722, 0.2462]], "relaxed_in": "r²SCAN+U (U = 1.7 eV on Mn)", "starting_structure": "a calculated one from the Open Quantum Materials Database"}, "ground_state": {"method": "r²SCAN+U", "program": "dft", "energy_above_hull_meV_per_atom": 0, "band_gap_eV": 4.46, "magnetic_order": "antiferromagnetic"}, "notes_on_the_results": {"notes": ["With 2% less and more volume (steps of 0.02 in ln V), and the shape and atoms relaxed, in the same magnetic order, the pressure changes by +1.91 and −1.75 GPa, which is a bulk modulus of 91.4 GPa. Each 1% of volume changes a by 0.19% and c by 0.63%.", "The r²SCAN+U gap changes by −67 meV when squeezed and by +59 meV when stretched, so dE/d ln V is 3.14 eV and dE/dP is −34.3 meV per GPa.", "The least direct gap changes by −82 meV when squeezed and by +66 meV when stretched. Those make no single slope. The squeezed side alone gives a dE/d ln V of 4.12 eV and the stretched side 3.31, and neither counts as a result.", "The integral of the spin density's size, which is 0.50 μB per atom, changes by −0.08% when squeezed and by +0.07% when stretched, so d ln m/d ln V is 0.04."]}, "run_times": {"this_property": ["r²SCAN+U relaxation in a fixed cell, 9 runs (20 atoms, 168 k-points, spin-polarised): from 67 s (5 steps) to 3.4 min (6 steps) on 16 vCPUs, summing to 18 min.", "r²SCAN+U single point with band energies, 3 runs (20 atoms, 168 k-points, bands at 95 k-points, spin-polarised): 44 to 64 s each on 16 vCPUs (Intel Xeon), summing to 2.6 min.", "Together these used 5.6 vCPU-hours."]}}